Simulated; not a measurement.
{"formula": "RbB3N2H12", "space_group": "P2_1/c", "property": "phonon spectrum", "method": {"name": "harmonic phonons by finite displacements in r²SCAN", "program": "The DFT code for the forces and phonopy 4.13 for the interpolation, with our own scripts for the force constants and sums", "known_error": "In our tests of r²SCAN on insulators without moments, the highest optical frequency at Γ, without any longitudinal shift, was typically 1.3% from the measured one (91 crystals) and the entropy at 298 K 1.2% (62), with nine in ten within about 6 and 4%, but one soft polar mode was 30% too low."}, "notes": ["The force constants are from frozen waves at 8 distinct wavevectors, on a superlattice that is at least 9 Å across.", "The LO–TO splitting is from Born charges and ε∞ found by perturbation theory with r²SCAN.", "The sums over the modes are given whether or not the crystal survives to each temperature, and leave out anharmonicity and thermal expansion.", "An instability between the calculated wavevectors could be missed, as could a weak one to a uniform strain.", "The Debye temperature is that of a Debye spectrum with the same mean frequency, and can lie far from the usual one, which rests on the sound waves.", "The dispersion's lines are in the reciprocal axes of the conventional cell, and run from Γ up to the wave that doubles the primitive cell. A point with * is interpolated, which is least sure for the lowest branches, and can make a real mode imaginary. At ζ = 0 the longitudinal modes have their shift for that direction. On a superlattice under 10 Å across, a low mode with * can be off by half or more, as one was in our test of HfVGe. Only the lowest and the highest modes are listed, and … stands for the rest.", "Wavevectors q are in the reciprocal axes of the conventional cell.", "The remaining notes are on the crystal's structure and ground state.", "The gap in r²SCAN is typically 20 to 30% too narrow, by our tests."], "caution": "Some of these results are doubtful; see the notes after them.", "structure": {"cell": {"a": 7.462, "b": 4.741, "c": 19.362, "beta": 96.93}, "sites": [["Rb", "4e", 0.0218, 0.1344, 0.1306], ["B", "4e", 0.2495, 0.1423, 0.3088], ["B", "4e", 0.2825, 0.6408, 0.5123], ["B", "4e", 0.398, 0.7051, 0.142], ["N", "4e", 0.427, 0.693, 0.0637], ["N", "4e", 0.4507, 0.0262, 0.3141], ["H", "4e", 0.1334, 0.7406, 0.5164], ["H", "4e", 0.1495, -0.0186, 0.2731], ["H", "4e", 0.2458, 0.1233, 0.7825], ["H", "4e", 0.2051, 0.3463, 0.8674], ["H", "4e", 0.2497, 0.6102, 0.149], ["H", "4e", 0.3212, 0.6639, 0.4529], ["H", "4e", 0.2859, 0.1083, 0.0292], ["H", "4e", 0.4094, 0.5504, 0.6618], ["H", "4e", 0.4265, 0.4869, 0.0487], ["H", "4e", 0.4541, 0.6752, 0.8329], ["H", "4e", 0.4477, 0.2316, 0.9423], ["H", "4e", 0.4852, 0.0034, 0.265]], "relaxed_in": "r²SCAN", "starting_structure": "a measured one from the Crystallography Open Database"}, "values": {"has_imaginary_modes": null, "highest_frequency_cm-1": 3469, "optical_frequencies_at_gamma_cm-1": [24, 30, 34, 35, 49, 56, 56, 62, 65, 66, 66, 82, 92, 93, 97, 99, 110, 113, 115, 115, 117, 120, 125, 128, 128, 129, 142, 144, 150, 164, 165, 189, 190, 204, 205, 207, 212, 213, 215, 219, 235, 289, 296, 300, 310, 322, 325, 325, 325, 358, 358, 358, 358, 362, 365, 369, 369, 416, 418, 420, 422, 660, 660, 660, 660, 678, 679, 691, 693, 748, 748, 749, 749, 800, 801, 803, 805, 810, 811, 814, 817, 868, 868, 868, 868, 886, 886, 888, 888, 914, 915, 916, 918, 927, 928, 930, 930, 1023, 1025, 1026, 1030, 1052, 1053, 1057, 1059, 1083, 1083, 1085, 1085, 1143, 1145, 1146, 1153, 1172, 1172, 1176, 1178, 1180, 1181, 1185, 1185, 1202, 1202, 1204, 1204, 1204, 1206, 1206, 1206, 1213, 1214, 1214, 1215, 1216, 1217, 1218, 1219, 1222, 1222, 1224, 1224, 1229, 1230, 1233, 1235, 1235, 1236, 1243, 1249, 1249, 1254, 1259, 1260, 1266, 1266, 1270, 1270, 1601, 1601, 1605, 1605, 1618, 1618, 1671, 1672, 2349, 2349, 2353, 2355, 2359, 2359, 2366, 2367, 2368, 2368, 2370, 2383, 2383, 2384, 2388, 2389, 2390, 2390, 2392, 2393, 2396, 2396, 2398, 2398, 2401, 2401, 2401, 2410, 2428, 2429, 2431, 2432, 3400, 3400, 3402, 3402, 3406, 3406, 3407, 3407, 3457, 3457, 3461, 3461, 3462, 3462, 3467, 3469], "frequencies_at_zone_boundary_cm-1": {"q = (0, 0, 1/2)": [13, 13, 20, 20, 35, 35, 38, 38, 55, 55, 63, 63, 67, 67, 91, 91, 96, 96, 106, 106, 114, 114, 114, 114, 124, 124, 127, 127, 140, 140, 148, 148, 164, 164, 189, 189, 206, 206, 211, 211, 215, 215, 232, 232, 291, 291, 306, 306, 324, 324, 326, 326, 358, 358, 359, 359, 364, 364, 369, 369, 417, 417, 421, 421, 660, 660, 660, 660, 679, 679, 692, 692, 748, 748, 749, 749, 801, 801, 804, 804, 811, 811, 816, 816, 868, 868, 868, 868, 886, 886, 888, 888, 915, 915, 918, 918, 927, 927, 930, 930, 1024, 1024, 1028, 1028, 1052, 1052, 1058, 1058, 1083, 1083, 1085, 1085, 1145, 1145, 1153, 1153, 1172, 1172, 1178, 1178, 1180, 1180, 1185, 1185, 1202, 1202, 1204, 1204, 1205, 1205, 1206, 1206, 1213, 1213, 1215, 1215, 1216, 1216, 1220, 1220, 1222, 1222, 1226, 1226, 1229, 1229, 1234, 1234, 1236, 1236, 1249, 1249, 1254, 1254, 1259, 1259, 1266, 1266, 1270, 1270, 1601, 1601, 1605, 1605, 1618, 1618, 1672, 1672, 2349, 2349, 2355, 2355, 2359, 2359, 2367, 2367, 2368, 2368, 2383, 2383, 2385, 2385, 2388, 2388, 2390, 2390, 2392, 2392, 2396, 2396, 2398, 2398, 2401, 2401, 2410, 2410, 2428, 2428, 2431, 2431, 3400, 3400, 3402, 3402, 3406, 3406, 3407, 3407, 3457, 3457, 3461, 3461, 3462, 3462, 3469, 3469], "q = (1/2, 0, 0)": [35, 39, 39, 45, 46, 46, 52, 57, 59, 64, 66, 67, 67, 74, 81, 85, 91, 92, 96, 97, 103, 104, 114, 117, 118, 120, 120, 128, 131, 142, 145, 153, 169, 169, 194, 195, 203, 203, 204, 204, 219, 230, 230, 230, 290, 296, 299, 309, 322, 326, 326, 327, 356, 357, 358, 359, 362, 363, 370, 370, 416, 418, 420, 422, 659, 660, 660, 661, 678, 679, 692, 693, 748, 748, 749, 749, 801, 801, 803, 805, 810, 811, 814, 817, 868, 868, 869, 869, 885, 885, 889, 889, 914, 914, 917, 918, 927, 928, 930, 930, 1022, 1026, 1027, 1030, 1052, 1053, 1057, 1059, 1084, 1085, 1085, 1086, 1143, 1143, 1146, 1147, 1170, 1171, 1178, 1179, 1184, 1185, 1187, 1188, 1202, 1202, 1203, 1204, 1206, 1207, 1208, 1210, 1213, 1213, 1213, 1213, 1215, 1216, 1216, 1219, 1222, 1222, 1224, 1224, 1229, 1229, 1233, 1235, 1236, 1236, 1244, 1248, 1252, 1258, 1260, 1262, 1265, 1266, 1270, 1270, 1602, 1602, 1604, 1605, 1618, 1618, 1671, 1672, 2349, 2350, 2353, 2354, 2359, 2359, 2368, 2369, 2370, 2370, 2371, 2373, 2387, 2387, 2387, 2389, 2389, 2390, 2393, 2396, 2396, 2396, 2397, 2398, 2401, 2401, 2404, 2405, 2434, 2437, 2438, 2438, 3400, 3400, 3402, 3403, 3405, 3406, 3406, 3406, 3457, 3457, 3461, 3461, 3463, 3463, 3467, 3468], "q = (1/2, 0, 1/2)": [39, 39, 40, 40, 45, 45, 60, 60, 60, 60, 64, 64, 72, 72, 84, 84, 91, 91, 93, 93, 104, 104, 113, 113, 120, 120, 128, 128, 135, 135, 150, 150, 169, 169, 194, 194, 203, 203, 204, 204, 223, 223, 231, 231, 292, 292, 305, 305, 324, 324, 327, 327, 356, 356, 358, 358, 362, 362, 370, 370, 416, 416, 422, 422, 660, 660, 660, 660, 678, 678, 693, 693, 748, 748, 749, 749, 801, 801, 804, 804, 811, 811, 816, 816, 868, 868, 869, 869, 885, 885, 889, 889, 914, 914, 918, 918, 928, 928, 930, 930, 1024, 1024, 1029, 1029, 1053, 1053, 1058, 1058, 1084, 1084, 1086, 1086, 1143, 1143, 1146, 1146, 1170, 1170, 1178, 1178, 1185, 1185, 1188, 1188, 1202, 1202, 1203, 1203, 1206, 1206, 1210, 1210, 1213, 1213, 1213, 1213, 1216, 1216, 1217, 1217, 1223, 1223, 1224, 1224, 1229, 1229, 1234, 1234, 1236, 1236, 1246, 1246, 1255, 1255, 1261, 1261, 1266, 1266, 1270, 1270, 1602, 1602, 1605, 1605, 1618, 1618, 1672, 1672, 2349, 2349, 2353, 2353, 2359, 2359, 2368, 2368, 2370, 2370, 2372, 2372, 2387, 2387, 2388, 2388, 2389, 2389, 2394, 2394, 2396, 2396, 2398, 2398, 2402, 2402, 2404, 2404, 2435, 2435, 2438, 2438, 3400, 3400, 3402, 3402, 3406, 3406, 3407, 3407, 3457, 3457, 3461, 3461, 3463, 3463, 3468, 3468], "q = (0, 1/2, 1/2)": [42, 42, 56, 56, 60, 60, 66, 66, 72, 72, 75, 75, 90, 90, 94, 94, 102, 102, 105, 105, 120, 120, 134, 134, 141, 141, 142, 142, 146, 146, 149, 149, 174, 174, 185, 185, 199, 199, 209, 209, 213, 213, 217, 217, 290, 290, 295, 295, 323, 323, 324, 324, 357, 357, 360, 360, 362, 362, 370, 370, 419, 419, 423, 423, 653, 653, 660, 660, 688, 688, 689, 689, 747, 747, 748, 748, 798, 798, 800, 800, 811, 811, 814, 814, 868, 868, 868, 868, 887, 887, 889, 889, 916, 916, 916, 916, 925, 925, 932, 932, 1024, 1024, 1027, 1027, 1052, 1052, 1056, 1056, 1086, 1086, 1088, 1088, 1140, 1140, 1142, 1142, 1173, 1173, 1175, 1175, 1178, 1178, 1179, 1179, 1202, 1202, 1202, 1202, 1205, 1205, 1205, 1205, 1211, 1211, 1213, 1213, 1217, 1217, 1217, 1217, 1225, 1225, 1226, 1226, 1230, 1230, 1232, 1232, 1236, 1236, 1239, 1239, 1252, 1252, 1256, 1256, 1281, 1281, 1284, 1284, 1601, 1601, 1626, 1626, 1641, 1641, 1643, 1643, 2353, 2353, 2355, 2355, 2363, 2363, 2364, 2364, 2366, 2366, 2372, 2372, 2386, 2386, 2387, 2387, 2391, 2391, 2395, 2395, 2402, 2402, 2404, 2404, 2414, 2414, 2419, 2419, 2429, 2429, 2429, 2429, 3400, 3400, 3403, 3403, 3408, 3408, 3408, 3408, 3460, 3460, 3461, 3461, 3461, 3461, 3464, 3464], "q = (0, 1/2, 0)": [42, 42, 54, 54, 61, 61, 67, 67, 72, 72, 75, 75, 88, 88, 95, 95, 100, 100, 109, 109, 120, 120, 133, 133, 142, 142, 143, 143, 145, 145, 150, 150, 174, 174, 185, 185, 199, 199, 210, 210, 213, 213, 217, 217, 290, 290, 295, 295, 323, 323, 324, 324, 357, 357, 360, 360, 362, 362, 370, 370, 419, 419, 423, 423, 653, 653, 660, 660, 688, 688, 689, 689, 747, 747, 748, 748, 798, 798, 800, 800, 811, 811, 814, 814, 868, 868, 868, 868, 887, 887, 889, 889, 916, 916, 916, 916, 925, 925, 932, 932, 1024, 1024, 1027, 1027, 1053, 1053, 1056, 1056, 1086, 1086, 1089, 1089, 1140, 1140, 1142, 1142, 1173, 1173, 1175, 1175, 1178, 1178, 1179, 1179, 1201, 1201, 1202, 1202, 1205, 1205, 1205, 1205, 1211, 1211, 1213, 1213, 1217, 1217, 1218, 1218, 1225, 1225, 1225, 1225, 1230, 1230, 1233, 1233, 1235, 1235, 1239, 1239, 1251, 1251, 1256, 1256, 1281, 1281, 1284, 1284, 1601, 1601, 1626, 1626, 1641, 1641, 1643, 1643, 2353, 2353, 2354, 2354, 2363, 2363, 2364, 2364, 2366, 2366, 2372, 2372, 2386, 2386, 2387, 2387, 2391, 2391, 2395, 2395, 2402, 2402, 2404, 2404, 2414, 2414, 2419, 2419, 2429, 2429, 2429, 2429, 3401, 3401, 3403, 3403, 3408, 3408, 3408, 3408, 3460, 3460, 3461, 3461, 3461, 3461, 3464, 3464], "q = (1/2, 1/2, 1/2)": [43, 43, 53, 53, 54, 54, 60, 60, 64, 64, 66, 66, 89, 89, 102, 102, 107, 107, 112, 112, 120, 120, 132, 132, 138, 138, 144, 144, 148, 148, 151, 151, 175, 175, 185, 185, 199, 199, 210, 210, 215, 215, 215, 215, 290, 290, 295, 295, 322, 322, 324, 324, 357, 357, 360, 360, 362, 362, 370, 370, 419, 419, 423, 423, 652, 652, 660, 660, 688, 688, 689, 689, 747, 747, 748, 748, 799, 799, 800, 800, 811, 811, 814, 814, 868, 868, 869, 869, 886, 886, 889, 889, 916, 916, 917, 917, 925, 925, 932, 932, 1025, 1025, 1027, 1027, 1052, 1052, 1054, 1054, 1087, 1087, 1087, 1087, 1141, 1141, 1141, 1141, 1174, 1174, 1174, 1174, 1179, 1179, 1179, 1179, 1201, 1201, 1202, 1202, 1205, 1205, 1205, 1205, 1211, 1211, 1213, 1213, 1217, 1217, 1218, 1218, 1224, 1224, 1226, 1226, 1230, 1230, 1232, 1232, 1236, 1236, 1239, 1239, 1252, 1252, 1257, 1257, 1281, 1281, 1284, 1284, 1601, 1601, 1627, 1627, 1641, 1641, 1643, 1643, 2353, 2353, 2354, 2354, 2364, 2364, 2364, 2364, 2366, 2366, 2372, 2372, 2385, 2385, 2386, 2386, 2388, 2388, 2398, 2398, 2404, 2404, 2406, 2406, 2412, 2412, 2416, 2416, 2428, 2428, 2430, 2430, 3400, 3400, 3404, 3404, 3408, 3408, 3408, 3408, 3460, 3460, 3461, 3461, 3461, 3461, 3464, 3464], "q = (1/2, 1/2, 0)": [44, 44, 50, 50, 56, 56, 62, 62, 63, 63, 66, 66, 88, 88, 102, 102, 107, 107, 114, 114, 120, 120, 130, 130, 140, 140, 144, 144, 146, 146, 153, 153, 175, 175, 185, 185, 199, 199, 211, 211, 212, 212, 216, 216, 290, 290, 295, 295, 322, 322, 324, 324, 357, 357, 360, 360, 362, 362, 370, 370, 419, 419, 423, 423, 652, 652, 660, 660, 688, 688, 689, 689, 747, 747, 748, 748, 798, 798, 800, 800, 811, 811, 814, 814, 868, 868, 869, 869, 886, 886, 889, 889, 916, 916, 917, 917, 925, 925, 932, 932, 1025, 1025, 1027, 1027, 1052, 1052, 1054, 1054, 1087, 1087, 1087, 1087, 1141, 1141, 1141, 1141, 1174, 1174, 1174, 1174, 1179, 1179, 1179, 1179, 1201, 1201, 1202, 1202, 1205, 1205, 1205, 1205, 1211, 1211, 1213, 1213, 1217, 1217, 1217, 1217, 1224, 1224, 1225, 1225, 1230, 1230, 1233, 1233, 1235, 1235, 1240, 1240, 1251, 1251, 1257, 1257, 1281, 1281, 1284, 1284, 1601, 1601, 1627, 1627, 1641, 1641, 1643, 1643, 2353, 2353, 2354, 2354, 2364, 2364, 2364, 2364, 2366, 2366, 2372, 2372, 2385, 2385, 2386, 2386, 2388, 2388, 2398, 2398, 2404, 2404, 2406, 2406, 2412, 2412, 2416, 2416, 2428, 2428, 2430, 2430, 3401, 3401, 3404, 3404, 3408, 3408, 3408, 3408, 3460, 3460, 3461, 3461, 3461, 3461, 3464, 3464]}, "dispersion_cm-1": {"(ζ, 0, 0)": {"ζ = 0": [0, 0, 0, 24, 30, 34, 35, 49, 56, 56, 62, 65, 66, 66, 83, 92, 93, "…", 3461, 3462, 3463, 3467, 3469], "ζ = 1/4*": [20, 25, 33, 38, 39, 45, 47, 48, 58, 60, 64, 65, 66, 67, 77, "…", 3461, 3462, 3463, 3467, 3469], "ζ = 1/2": [35, 39, 39, 45, 46, 46, 52, 57, 59, 64, 66, 67, 67, 74, 81, "…", 3461, 3463, 3463, 3467, 3468]}, "(0, ζ, 0)": {"ζ = 0": [0, 0, 0, 24, 30, 34, 35, 49, 56, 57, 62, 65, 66, 71, 82, 92, 97, "…", 3461, 3462, 3465, 3467, 3469], "ζ = 1/4*": [25, 34, 40, 46, 47, 51, 56, 61, 62, 63, 64, 68, 80, 84, 88, "…", 3461, 3461, 3463, 3464, 3465, 3466], "ζ = 1/2": [42, 42, 54, 54, 61, 61, 67, 67, 72, 72, 75, 75, 88, 88, 95, 95, 100, 100, 109, 109, 120, 120, 133, 133, 142, 142, 143, 143, 145, 145, "…", 3408, 3408, 3460, 3460, 3461, 3461, 3461, 3461, 3464, 3464]}, "(0, 0, ζ)": {"ζ = 0": [0, 0, 0, 24, 30, 34, 35, 49, 56, 56, 62, 65, 66, 67, 92, 93, 93, "…", 3461, 3462, 3462, 3469, 3469], "ζ = 1/4*": [8, 8, 19, 21, 26, 36, 37, 46, 55, 56, 62, 64, 67, 67, 91, "…", 3461, 3462, 3462, 3469, 3469], "ζ = 1/2": [13, 13, 20, 20, 35, 35, 38, 38, 55, 55, 63, 63, 67, 67, 91, 91, 96, 96, 106, 106, 114, 114, 114, 114, 124, 124, 127, 127, 140, 140, "…", 3407, 3407, 3457, 3457, 3461, 3461, 3462, 3462, 3469, 3469]}}, "density_of_states": {"bin_width_cm-1": 200, "percent_of_modes": [17, 11, 2, 6, 10, 11, 17, 0, 4, 0, 0, 10, 5, 0, 0, 0, 0, 7]}, "mean_frequency_cm-1": 1190, "mean_frequency_by_element_cm-1": {"Rb": 66, "B": 665, "N": 679, "H": 1500}, "debye_temperature_of_the_mean_frequency_K": 2282, "widest_gap_cm-1": 959, "branch_groups": [{"branches": 34, "range_cm-1": [0, 177], "kinetic_energy_percent": {"Rb": 35, "B": 29, "N": 21, "H": 14}}, {"branches": 10, "range_cm-1": [185, 236], "kinetic_energy_percent": {"B": 42, "H": 39, "N": 19}}, {"branches": 4, "range_cm-1": [289, 311], "kinetic_energy_percent": {"H": 45, "B": 31, "N": 24}}, {"branches": 4, "range_cm-1": [322, 329], "kinetic_energy_percent": {"H": 45, "B": 39, "N": 16}}, {"branches": 8, "range_cm-1": [356, 371], "kinetic_energy_percent": {"H": 91}}, {"branches": 4, "range_cm-1": [416, 423], "kinetic_energy_percent": {"N": 39, "H": 34, "B": 28}}, {"branches": 4, "range_cm-1": [652, 661], "kinetic_energy_percent": {"H": 93}}, {"branches": 4, "range_cm-1": [678, 693], "kinetic_energy_percent": {"H": 78, "N": 17}}, {"branches": 4, "range_cm-1": [747, 749], "kinetic_energy_percent": {"B": 50, "H": 34, "N": 16}}, {"branches": 8, "range_cm-1": [798, 818], "kinetic_energy_percent": {"H": 61, "B": 28, "N": 11}}, {"branches": 4, "range_cm-1": [868, 869], "kinetic_energy_percent": {"H": 50, "B": 28, "N": 22}}, {"branches": 4, "range_cm-1": [885, 890], "kinetic_energy_percent": {"N": 36, "H": 35, "B": 29}}, {"branches": 4, "range_cm-1": [914, 918], "kinetic_energy_percent": {"H": 54, "B": 26, "N": 19}}, {"branches": 4, "range_cm-1": [925, 932], "kinetic_energy_percent": {"H": 79, "B": 13}}, {"branches": 4, "range_cm-1": [1022, 1030], "kinetic_energy_percent": {"H": 61, "B": 21, "N": 18}}, {"branches": 4, "range_cm-1": [1052, 1059], "kinetic_energy_percent": {"H": 60, "B": 21, "N": 19}}, {"branches": 4, "range_cm-1": [1083, 1089], "kinetic_energy_percent": {"H": 73, "N": 17, "B": 10}}, {"branches": 4, "range_cm-1": [1140, 1155], "kinetic_energy_percent": {"H": 77, "B": 17}}, {"branches": 8, "range_cm-1": [1170, 1188], "kinetic_energy_percent": {"H": 87, "B": 12}}, {"branches": 36, "range_cm-1": [1201, 1284], "kinetic_energy_percent": {"H": 87}}, {"branches": 8, "range_cm-1": [1601, 1672], "kinetic_energy_percent": {"H": 93}}, {"branches": 28, "range_cm-1": [2349, 2420], "kinetic_energy_percent": {"H": 93}}, {"branches": 4, "range_cm-1": [2428, 2441], "kinetic_energy_percent": {"H": 92}}, {"branches": 8, "range_cm-1": [3400, 3409], "kinetic_energy_percent": {"H": 95}}, {"branches": 8, "range_cm-1": [3457, 3469], "kinetic_energy_percent": {"H": 92}}], "zero_point_energy_meV_per_atom": 221.2, "vibrational_free_energy_meV_per_atom": {"50 K": 221, "100 K": 220, "200 K": 214, "298 K": 205, "600 K": 159, "1000 K": 62}, "vibrational_entropy_J_per_K_mol_atoms": {"50 K": 1.5, "100 K": 3.7, "200 K": 7.4, "298 K": 10.5, "600 K": 18.7, "1000 K": 27.3}, "isochoric_heat_capacity_J_per_K_mol_atoms": {"50 K": 2.3, "100 K": 4.3, "200 K": 6.7, "298 K": 8.9, "600 K": 14.7, "1000 K": 18.9}, "isochoric_specific_heat_at_298_K_J_per_g_K": 1.01, "mean_on_site_force_constant_N_per_m": {"Rb": 27, "B": 517, "N": 806, "H": 186}, "rms_displacement_along_one_axis_at_298_K_Å": null, "rms_displacement_along_one_axis_at_0_K_Å": null, "rms_displacement_by_axis_at_298_K_Å": null}, "ground_state": {"method": "r²SCAN", "program": "dft", "energy_above_hull_meV_per_atom": 44, "magnetic_order": "none"}, "notes_on_the_results": {"notes": ["The mode of 13 cm⁻¹ at q = (0, 0, 1/2) is within the calculation's noise of zero, and so might be imaginary.", "The optical frequencies at Γ are without the shift of the longitudinal modes, which takes none above the highest.", "The zone's boundary is listed only where a wave doubles the cell. The softest mode there has 59% of its kinetic energy on Rb, 19% on B and 16% on N.", "A mode at Γ or on the zone's boundary is too soft, beside the calculation's noise, to be sure of its frequency or that it's real, so the displacements are unsettled and may be far off, and the sums at 50 to 200 K are less sure than the rest."]}, "run_times": {"this_property": ["r²SCAN single point, 487 runs: from 12 s (72 atoms, 32 k-points) to 2.3 min (144 atoms, 16 k-points) on 16 vCPUs, summing to 5.3 h.", "r²SCAN DFPT permittivity and Born charges with their ground state (72 atoms, 18 k-points, further k-points of its own for the field's response): 31 s on 16 vCPUs (Intel Xeon).", "A run, 3 runs: 5 to 62 s each on 4 vCPUs (Intel Xeon), summing to 73 s.", "Together these used 85 vCPU-hours."]}}